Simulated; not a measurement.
{"series": "Mg in elemental metals, on the host's site", "what_changes": "the host", "about": "These values are gathered from the members' own records, and the series may have further members that aren't given here. A pair of members is compared in the methods that have both. The methods disagree on it if two put it in opposite orders, each by more than any stated margin, and it's otherwise too close to tell if one is within that margin. Signs are counted likewise. A percentage is null where the mean size is within the margin. Agreement between methods doesn't show that they're right.", "quantities": [{"quantity": "the solution energy from the guest's element, with the replaced atom going to its own pure element, in eV", "methods_and_checks": [{"for": ["V", "fcc Co", "Pd"], "about": "The other methods are single points. These solution energies haven't been checked against measurements."}, {"for": ["Zr", "Hf", "β-W", "Re", "Os"], "about": "Calculated in the DFT code at 0 K, at r²SCAN's structures, which began from a learned potential's search. The other methods are single points. These solution energies haven't been checked against measurements."}], "members": [{"member": "V"}, {"member": "fcc Co"}, {"member": "Zr", "r²SCAN": 0.12, "PBEsol": 0.12, "RPBE": 0.11, "optB86b-vdW": 0.13}, {"member": "Pd"}, {"member": "Hf", "r²SCAN": 0.29, "PBEsol": 0.29, "RPBE": 0.25, "optB86b-vdW": 0.29}, {"member": "β-W", "r²SCAN": 1.84, "PBEsol": 1.84, "RPBE": 1.77, "optB86b-vdW": 1.75}, {"member": "Re", "r²SCAN": 1.48, "PBEsol": 1.62, "RPBE": 1.49, "optB86b-vdW": 1.51}, {"member": "Os", "r²SCAN": 1.09, "PBEsol": 1.25, "RPBE": 1.11, "optB86b-vdW": 1.08}]}, {"quantity": "the migration barrier of the guest and a vacancy as a pair, along the easiest direction, in eV", "methods_and_checks": [{"for": ["V", "fcc Co", "Pd"], "about": "The other methods are single points. In metals, solutes' activation energies by vacancies were on average 6% off the measured ones, and their differences 74%. That misses our mark for the differences."}, {"for": ["Zr", "Hf", "β-W", "Re", "Os"], "about": "Calculated in the DFT code at 0 K, at r²SCAN's structures, which began from a learned potential's search. The other methods are single points. In metals, solutes' activation energies by vacancies were on average 6% off the measured ones, and their differences 74%. That misses our mark for the differences."}], "members": [{"member": "V"}, {"member": "fcc Co"}, {"member": "Zr", "r²SCAN": 0.82, "PBEsol": 0.67, "RPBE": 0.72, "optB86b-vdW": 0.67}, {"member": "Pd"}, {"member": "Hf", "r²SCAN": 1.01, "PBEsol": 0.89, "RPBE": 0.93, "optB86b-vdW": 0.9}, {"member": "β-W", "r²SCAN": 3.24, "PBEsol": 3.1, "RPBE": 3.05, "optB86b-vdW": 3.02}, {"member": "Re", "r²SCAN": 1.71, "PBEsol": 1.76, "RPBE": 1.61, "optB86b-vdW": 1.7}, {"member": "Os", "r²SCAN": 3.21, "PBEsol": 3.26, "RPBE": 2.97, "optB86b-vdW": 3.09}]}, {"quantity": "the activation energy with equilibrium vacancies, in eV", "methods_and_checks": [{"for": ["V", "fcc Co", "Pd"], "about": "The other methods are single points. In metals, solutes' activation energies by vacancies were on average 6% off the measured ones, and their differences 74%. That misses our mark for the differences."}, {"for": ["Zr", "Hf", "β-W", "Re", "Os"], "about": "Calculated in the DFT code at 0 K, at r²SCAN's structures, which began from a learned potential's search. The other methods are single points. In metals, solutes' activation energies by vacancies were on average 6% off the measured ones, and their differences 74%. That misses our mark for the differences."}], "members": [{"member": "V"}, {"member": "fcc Co"}, {"member": "Zr", "r²SCAN": 3.08, "PBEsol": 2.82, "RPBE": 2.75, "optB86b-vdW": 2.81}, {"member": "Pd"}, {"member": "Hf", "r²SCAN": 3.5, "PBEsol": 3.22, "RPBE": 3.16, "optB86b-vdW": 3.2}, {"member": "β-W", "r²SCAN": 6.44, "PBEsol": 6.25, "RPBE": 5.95, "optB86b-vdW": 6.08}, {"member": "Re", "r²SCAN": 4.75, "PBEsol": 5.0, "RPBE": 4.51, "optB86b-vdW": 4.81}, {"member": "Os", "r²SCAN": 6.1, "PBEsol": 6.33, "RPBE": 5.68, "optB86b-vdW": 6.03}]}, {"quantity": "the binding energy of the lowest pair of the guest and a vacancy, positive where they attract, in eV", "methods_and_checks": [{"for": ["V", "fcc Co", "Pd"], "about": "The other methods are single points. In metals, solutes' activation energies by vacancies were on average 6% off the measured ones, and their differences 74%. That misses our mark for the differences."}, {"for": ["Zr", "Hf", "β-W", "Re", "Os"], "about": "Calculated in the DFT code at 0 K, at r²SCAN's structures, which began from a learned potential's search. The other methods are single points. In metals, solutes' activation energies by vacancies were on average 6% off the measured ones, and their differences 74%. That misses our mark for the differences."}], "members": [{"member": "V"}, {"member": "fcc Co"}, {"member": "Zr", "r²SCAN": 0.03, "PBEsol": 0.03, "RPBE": 0.03, "optB86b-vdW": 0.03}, {"member": "Pd"}, {"member": "Hf", "r²SCAN": 0.03, "PBEsol": 0.03, "RPBE": 0.02, "optB86b-vdW": 0.02}, {"member": "β-W", "r²SCAN": 0.56, "PBEsol": 0.6, "RPBE": 0.57, "optB86b-vdW": 0.55}, {"member": "Re", "r²SCAN": 0.22, "PBEsol": 0.26, "RPBE": 0.23, "optB86b-vdW": 0.23}, {"member": "Os", "r²SCAN": 0.39, "PBEsol": 0.41, "RPBE": 0.37, "optB86b-vdW": 0.37}]}]}